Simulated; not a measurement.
{"formula": "Ca5(PO4)3F", "space_group": "P6_3/m", "property": "the elastic constants, and the bulk, shear and Young's moduli", "method": {"name": "small strains, starting from the crystal as relaxed in rev-vdW-DF2", "program": "VASP 6.6.1", "run_in": "rev-vdW-DF2", "as_run": ["VASP strained the relaxed crystal, in rev-vdW-DF2."], "in_general": "The cell is strained slightly along each independent direction, its atoms are relaxed, and the elastic constants are read from the stresses, in the ground state's own method and magnetic order. The moduli are Hill's means for a dense polycrystal at 0 K. They say how a perfect crystal gives at first, and nothing of when it yields or breaks. Our DFT code, VASP or ABINIT gives the forces and stresses, and our own scripts fit the constants to them. Outside our DFT code they also relax the atoms, and they correct VASP's stress for its cutoff."}, "notes": ["VASP strained the relaxed crystal, in rev-vdW-DF2."], "caution": "Some of these results are doubtful; see the notes after them.", "values": {"bulk_modulus_in_GPa": null, "shear_modulus_in_GPa": null, "Young's_modulus_in_GPa": null}, "structure": {"cell": {"a": 9.381, "c": 6.867}, "sites": [["Ca", "4f", "1/3", "2/3", 0.0006], ["Ca", "6h", 0.0048, 0.2475, 0.25], ["P", "6h", 0.3985, 0.3688, 0.25], ["O", "6h", 0.1589, 0.6737, 0.25], ["O", "6h", 0.5325, 0.1227, 0.25], ["O", "12i", 0.0863, 0.3415, 0.5684], ["F", "2a", 0, 0, 0.25]], "relaxed_in": "rev-vdW-DF2", "starting_structure": "a measured one from the Crystallography Open Database"}, "notes_on_the_results": {"notes": ["Stiffness: a strain of about 1% moves atoms by up to 0.17 Å, too far for the stresses to be taken as linear in it, so there are no reliable elastic constants. The crystal is very soft along that motion, or unstable. Atoms of the site O3 move furthest, one of them roughly along [21−1], under the strain ε₁ = −1%, ε₄ = −1.5% (x along a and y in the plane of a and b).", "A linear fit to the stresses all the same gives, in GPa, C₁₁ = 145, C₁₂ = 46.6, C₁₃ = 64.5, C₃₃ = 186, C₄₄ = 29.9 (atoms relaxed under strains of about 1%, x along a and y in the plane of a and b). Hill's mean of those gives a bulk modulus of 90.6 GPa and a shear modulus of 40.5 GPa. These numbers may be far off, and don't count as results."]}, "run_times": {"this_calculation": ["The learned potential PET-OMat, finite-difference Hessian to precondition DFT's relaxation, 4 runs (42 atoms): 11 to 18 s each on 4 vCPUs (Intel Xeon), summing to 58 s.", "VASP, rev-vdW-DF2 relaxation in a fixed cell for the elastic constants, 4 runs (42 atoms, 45 k-points): from 8.4 min (3 steps) to 70 min (12 steps) on 32 vCPUs, summing to 2.1 h.", "Together these used 67 vCPU-hours."]}}